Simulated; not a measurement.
{"formula": "AlTiNbO6", "space_group": "P4_2nm", "property": "second-order optical susceptibility", "method": {"name": "r²SCAN perturbation theory to third order, for the electrons at low frequency with the ions held", "program": "The DFT code, with our own scripts for the figures over directions", "known_error": "In our tests on 17 crystals with gaps over 1.5 eV in r²SCAN, a main entry was typically 15% from the one measured with infrared light and at worst 3 times it, in NaNO₂, and small entries were far rougher."}, "notes": ["The response has local fields but no excitons, and keeps r²SCAN's own gap, which is about 2.4 eV on its k-mesh, though a mesh can miss the band edges.", "d is half of χ⁽²⁾, in Voigt's notation with x, y and z along a, b and c. Symmetry, and Kleinman's at low frequency, gives the entries that aren't listed, and all change sign in the inverted crystal.", "A powder's d is Kurtz and Perry's root mean square over orientations, which ignores phase matching. The largest d is a size, without its sign.", "Miller's ratio is the powder's d over the cube of the mean linear susceptibility.", "The remaining notes are on the crystal's structure and ground state.", "The gap in r²SCAN is typically 20 to 30% too narrow, by our tests."], "caution": "Some of these results are doubtful; see the notes after them.", "values": {"powder_d_pm_per_V": 2.33, "largest_d_with_pump_and_harmonic_polarised_alike_pm_per_V": 4.48, "light_polarised_for_that_d": "along c", "d_pm_per_V": {"d33": 4.48, "d31": -2.06}, "refractive_indices_for_light_polarised": {"across c": 2.303, "along c": 2.471}, "miller_ratio_pm_per_V": 0.024}, "structure": {"cell": {"a": 4.578, "c": 8.86}, "sites": [["Al", "2a", 0, 0, 0], ["Ti", "2a", 0, 0, 0.3308], ["Nb", "2a", 0, 0, 0.666], ["O", "4c", 0.1913, 0.1913, 0.1625], ["O", "4c", 0.1953, 0.1953, 0.8384], ["O", "4c", 0.2006, 0.2006, 0.4989]], "relaxed_in": "r²SCAN", "starting_structure": "a guess, made by putting other elements into a known structure and scaling its cell"}, "ground_state": {"method": "r²SCAN", "program": "dft", "energy_above_hull_meV_per_atom": 36, "magnetic_order": "none"}, "notes_on_the_results": {"notes": ["A vibration at Γ is imaginary, at 92i cm⁻¹, so in r²SCAN the crystal would distort, unless zero-point motion or heat holds it. The values are for the structure as it stands."]}, "run_times": {"this_property": ["r²SCAN DFPT Raman tensors and χ⁽²⁾ with their ground state (18 atoms, 75 k-points, further k-points of its own for the field's response): 66 s on 16 vCPUs (Intel Xeon)."]}}